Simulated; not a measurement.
{"formula": "Cd2RhF8", "space_group": "C2/m", "property": "relaxed structure and formation energy", "method": {"name": "r²SCAN", "program": "dft", "known_error": "On oxides and halides in our tests, it missed measured formation enthalpies by 0.07 eV per atom and volumes by 1% on average. Its competing phases and elements may have used any of our builds. Put on one zero, their energies agreed within 0.13 meV per atom in nine of ten, but about one magnetic run in fifty ended in another state."}, "notes": ["A learned potential took the relaxation's first steps, and DFT finished it. No distortion of lower symmetry was looked for, except any that an order of spins or orbitals brings, so the crystal may be unstable against one.", "The hull is built from a list of measured and predicted phases of these elements, in the same method. Most of those were relaxed by a learned potential and then loosely by DFT, which in a few left the potential's cell as it was.", "In our tests the cohesive energies of 22 transition metals missed by 0.4 eV per atom on average, and a compound carries its elements' errors in proportion.", "A label such as F1 counts that element's sites, in the structure's order.", "The formation energy is relative to hcp Cd, fcc Rh and F₂ molecules.", "Our list of phases has no other structure of this formula, so none was compared.", "The calculation leaves out spin–orbit coupling, which is strong on Rh, and can change or remove the moments, and with them the order and any gap.", "r²SCAN can choose the wrong magnetic order, or give one to a crystal that really has none."], "caution": "Some of these results are doubtful; see the notes after them.", "values": {"formation_energy_eV_per_atom": -2.133, "energy_above_hull_meV_per_atom": 9, "cohesive_energy_eV_per_atom": 3.46, "band_gap_eV": 0.48, "gap_is_direct": false, "least_direct_gap_eV": 0.54, "density_g_per_cm3": 5.55, "volume_Å3_per_atom": 13.04, "magnetic_order": "ferromagnetic", "kind_of_order_is_decided_in_this_method": false, "net_moment_μB_per_formula_unit": 1.0, "dimensions_of_bonding": 3, "is_polar": false, "nearest_neighbours_Å": {"Rh–F": 1.87, "Cd–F": 2.2}, "neighbours": {"Cd": "8 F at 2.20 to 2.50 Å [CdF₈ triangular dodecahedron]", "Rh": "6 F (2 at 1.87 and 4 at 1.94 Å) [RhF₆ octahedron, angles 85 to 95°]", "F1": "1 Rh at 1.87 Å and 1 Cd at 2.28 Å (Rh–F–Cd 156°)", "F2": "3 Cd (1 at 2.20, 1 at 2.28 and 1 at 2.35 Å)", "F3": "1 Rh at 1.94 Å and 2 Cd at 2.33 and 2.50 Å"}, "shortest_distances_of_other_pairs_Å": {"Cd–Rh": 3.55, "Cd–Cd": 3.56}, "lowest_mixture_of_other_formulas": [{"formula": "CdRhF6", "space_group": "R-3", "share_of_atoms": 0.727, "formation_energy_eV_per_atom": -2.009, "structure_is_from": "the Materials Project"}, {"formula": "CdF2", "space_group": "Fm-3m", "share_of_atoms": 0.273, "formation_energy_eV_per_atom": -2.495, "structure_is_from": "the Materials Project"}], "energy_above_that_mixture_meV_per_atom": 9}, "structure": {"cell": {"a": 9.403, "b": 7.197, "c": 4.488, "beta": 109.19}, "sites": [["Cd", "4i", 0.3441, 0, 0.6417], ["Rh", "2a", 0, 0, 0], ["F", "4i", 0.1226, 0, 0.7444], ["F", "4i", 0.4077, 0, 0.1929], ["F", "8j", 0.1372, 0.1819, 0.2601]], "relaxed_in": "r²SCAN", "before_relaxation": {"source": "a calculated one from the Alexandria database", "space_group": "C2/m", "cell": {"a": 9.581, "b": 7.347, "c": 4.582, "beta": 109.41}, "sites": [["Cd", "4i", 0.3445, 0, 0.6424], ["Rh", "2a", 0, 0, 0], ["F", "4i", 0.1223, 0, 0.7456], ["F", "4i", 0.4087, 0, 0.1934], ["F", "8j", 0.1375, 0.1804, 0.2631]]}}, "notes_on_the_results": {"notes": ["Through its 8 F, Cd shares edges with 4 Cd and 1 Rh, and corners with 2 Cd and 3 Rh. Through its 6 F, Rh shares edges with 2 Cd, and corners with 6 Cd.", "The magnetic order is undecided, since the lowest states are too close to rank with confidence.", "A distortion to a lower symmetry strains the crystal by up to 1.2% and shifts atoms by up to 0.06 Å, which is averaged out in the structure that is given. Before that averaging, Rh has 6 F (2 at 1.88, 2 at 1.91 and 2 at 1.96 Å).", "The band gap is indirect, from a point near k = (0.45, 0.36, −0.12) to the zone-boundary point k = (0.5, 0.5, −0.5). Both edges of the gap belong to the minority spin. The least direct gap within one spin lies at a point near k = (0.41, 0.48, −0.39). Here k is in the reciprocal axes of the conventional cell.", "Without a U, the gap in r²SCAN of a compound with moments on an open d shell can be several times too narrow."]}, "run_times": {"relaxation_and_ground_state": ["The learned potential PET-MAD, first guess at the structure, which DFT may not use (11 atoms): 15 s on 4 vCPUs (AMD EPYC).", "r²SCAN single point, 7 runs (11 atoms): from 11 s (160 k-points, spin-polarised, light settings) to 19 s (144 k-points, spin-polarised, light settings) on 4 vCPUs, summing to 1.7 min.", "r²SCAN single point, 10 runs (spin-polarised): from 7 s (22 atoms, 80 k-points, light settings) to 46 s (22 atoms, 160 k-points) on 16 vCPUs, summing to 3.0 min.", "r²SCAN relaxation, 2 runs (spin-polarised): 16 s (11 atoms, 147 k-points, 6 steps) and 39 s (22 atoms, 80 k-points, 7 steps) on 16 vCPUs.", "r²SCAN single point with band energies, 2 runs (11 atoms, 294 k-points, spin-polarised): 8 s (bands at 53 k-points) and 31 s (bands at 469 k-points) on 16 vCPUs.", "Together these used 80 vCPU-minutes."]}}